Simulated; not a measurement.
{"formula": "BiGaO3", "space_group": "Pmc2_1", "property": "phonon spectrum", "method": {"name": "harmonic phonons by finite displacements in r²SCAN", "program": "The DFT code for the forces and phonopy 4.13 for the interpolation, with our own scripts for the force constants and sums", "known_error": "In our tests of r²SCAN on insulators without moments, the highest optical frequency at Γ, without any longitudinal shift, was typically 1.3% from the measured one (91 crystals) and the entropy at 298 K 1.2% (62), with nine in ten within about 6 and 4%, but one soft polar mode was 30% too low."}, "notes": ["The force constants are from frozen waves at 9 distinct wavevectors, on a superlattice that is at least 13 Å across.", "The LO–TO splitting is from Born charges and ε∞ found by perturbation theory with r²SCAN.", "The optical frequencies at Γ are without the shift of the longitudinal modes.", "The sums over the modes are given whether or not the crystal survives to each temperature, and leave out anharmonicity and thermal expansion.", "An instability between the calculated wavevectors could be missed, as could a weak one to a uniform strain.", "The Debye temperature is that of a Debye spectrum with the same mean frequency, and can lie far from the usual one, which rests on the sound waves.", "The dispersion's lines are in the reciprocal axes of the conventional cell, and run from Γ up to the wave that doubles the primitive cell. A point with * is interpolated, which is least sure for the lowest branches, and can make a real mode imaginary. At ζ = 0 the longitudinal modes have their shift for that direction.", "Wavevectors q are in the reciprocal axes of the conventional cell.", "The vibrations are calculated without spin–orbit coupling, which can shift them with such heavy atoms.", "The remaining notes are on the crystal's structure and ground state.", "With spin–orbit coupling a gap in r²SCAN is usually too narrow, so it needn't be nearer the real one than the gap without."], "caution": "The crystal's structure or ground state is in some doubt; see the notes after the results.", "values": {"has_imaginary_modes": false, "highest_frequency_cm-1": 727, "optical_frequencies_at_gamma_cm-1": [41, 62, 67, 114, 165, 174, 175, 178, 233, 235, 268, 278, 281, 313, 327, 367, 378, 382, 413, 445, 493, 524, 550, 632, 633, 635, 691], "highest_longitudinal_frequency_at_gamma_cm-1": 718, "frequencies_at_zone_boundary_cm-1": {"q = (0, 0, 1/2)": [36, 36, 53, 53, 97, 97, 139, 139, 164, 164, 225, 225, 242, 242, 276, 276, 348, 348, 367, 367, 402, 402, 512, 512, 559, 559, 634, 634, 672, 672], "q = (0, 1/2, 1/2)": [37, 37, 66, 66, 114, 114, 144, 144, 176, 176, 215, 215, 266, 266, 274, 274, 333, 333, 370, 370, 392, 392, 502, 502, 581, 581, 635, 635, 672, 672], "q = (0, 1/2, 0)": [38, 39, 58, 81, 100, 102, 128, 149, 161, 170, 206, 231, 252, 267, 278, 288, 314, 367, 374, 381, 405, 451, 461, 479, 564, 591, 626, 633, 635, 720], "q = (1/2, 1/2, 0)": [45, 55, 87, 97, 110, 110, 144, 174, 179, 197, 212, 234, 250, 279, 287, 291, 327, 333, 353, 354, 418, 435, 469, 488, 490, 517, 561, 596, 702, 720], "q = (1/2, 0, 0)": [50, 55, 90, 92, 130, 136, 149, 168, 181, 206, 215, 216, 242, 272, 275, 306, 325, 328, 340, 379, 388, 423, 467, 476, 510, 526, 571, 603, 679, 727], "q = (1/2, 1/2, 1/2)": [53, 53, 102, 102, 106, 106, 150, 150, 182, 182, 212, 212, 262, 262, 282, 282, 356, 356, 359, 359, 410, 410, 442, 442, 536, 536, 580, 580, 713, 713], "q = (1/2, 0, 1/2)": [56, 56, 105, 105, 110, 110, 182, 182, 186, 186, 204, 204, 270, 270, 308, 308, 326, 326, 366, 366, 389, 389, 448, 448, 542, 542, 571, 571, 714, 714]}, "dispersion_cm-1": {"(ζ, 0, 0)": {"ζ = 0": [0, 0, 0, 41, 62, 114, 153, 165, 174, 175, 178, 233, 235, 278, 281, 313, 327, 352, 378, 382, 413, 445, 493, 513, 524, 550, 632, 633, 673, 691], "ζ = 1/4*": [60, 64, 71, 75, 102, 109, 162, 164, 204, 213, 217, 217, 230, 258, 271, 299, 312, 334, 360, 391, 408, 428, 483, 504, 511, 521, 592, 618, 677, 718], "ζ = 1/2": [50, 55, 90, 92, 130, 136, 149, 168, 181, 206, 215, 216, 242, 272, 275, 306, 325, 328, 340, 379, 388, 423, 467, 476, 510, 526, 571, 603, 679, 727]}, "(0, ζ, 0)": {"ζ = 0": [0, 0, 0, 41, 62, 67, 115, 165, 174, 178, 183, 233, 244, 268, 281, 281, 313, 367, 378, 382, 413, 443, 476, 502, 524, 593, 632, 633, 635, 718], "ζ = 1/4*": [31, 37, 40, 67, 80, 95, 103, 168, 171, 172, 197, 231, 249, 263, 275, 285, 314, 365, 382, 383, 408, 449, 466, 486, 548, 592, 630, 632, 635, 719], "ζ = 1/2": [38, 39, 58, 81, 100, 102, 128, 149, 161, 170, 206, 231, 252, 267, 278, 288, 314, 367, 374, 381, 405, 451, 461, 479, 564, 591, 626, 633, 635, 720]}, "(0, 0, ζ)": {"ζ = 0": [0, 0, 0, 41, 67, 68, 114, 174, 175, 178, 178, 235, 237, 268, 278, 281, 327, 360, 367, 378, 398, 445, 488, 493, 550, 579, 632, 635, 649, 691], "ζ = 1/4*": [27, 32, 39, 54, 69, 93, 107, 166, 169, 176, 195, 230, 239, 266, 271, 280, 334, 358, 366, 373, 395, 424, 496, 510, 549, 574, 633, 635, 656, 686], "ζ = 1/2": [36, 36, 53, 53, 97, 97, 139, 139, 164, 164, 225, 225, 242, 242, 276, 276, 348, 348, 367, 367, 402, 402, 512, 512, 559, 559, 634, 634, 672, 672]}}, "density_of_states": {"bin_width_cm-1": 40, "percent_of_modes": [1, 9, 9, 4, 9, 8, 8, 6, 8, 7, 4, 3, 5, 5, 4, 4, 1, 5, 1]}, "mean_frequency_cm-1": 318, "mean_frequency_by_element_cm-1": {"Bi": 104, "Ga": 237, "O": 416}, "debye_temperature_of_the_mean_frequency_K": 610, "widest_gap_cm-1": 0, "zero_point_energy_meV_per_atom": 59.1, "vibrational_free_energy_meV_per_atom": {"50 K": 59, "100 K": 56, "200 K": 45, "298 K": 25, "600 K": -73, "1000 K": -259}, "vibrational_entropy_J_per_K_mol_atoms": {"50 K": 2.4, "100 K": 6.8, "200 K": 15.7, "298 K": 23.0, "600 K": 38.3, "1000 K": 50.6}, "isochoric_heat_capacity_J_per_K_mol_atoms": {"50 K": 4.2, "100 K": 9.3, "200 K": 16.4, "298 K": 19.9, "600 K": 23.4, "1000 K": 24.4}, "isochoric_specific_heat_at_298_K_J_per_g_K": 0.305, "mean_on_site_force_constant_N_per_m": {"Bi": 197, "Ga": 290, "O": 189}, "rms_displacement_along_one_axis_at_298_K_Å": {"Bi": 0.083, "Ga": 0.069, "O": 0.084}, "rms_displacement_along_one_axis_at_0_K_Å": {"Bi": 0.032, "Ga": 0.036, "O": 0.056}, "rms_displacement_by_axis_at_298_K_Å": {"Bi": {"a": 0.09, "b": 0.087, "c": 0.07}, "Ga": {"a": 0.063, "b": 0.066, "c": 0.077}, "O": {"a": 0.086, "b": 0.082, "c": 0.084}}}, "structure": {"cell": {"a": 3.641, "b": 5.855, "c": 6.032}, "sites": [["Bi", "2a", 0, 0.1735, 0], ["Ga", "2b", 0.5, 0.3084, 0.4327], ["O", "2a", 0, 0.2294, 0.3598], ["O", "2b", 0.5, 0.0381, 0.6175], ["O", "2b", 0.5, 0.4377, 0.1147]], "relaxed_in": "r²SCAN", "starting_structure": "a calculated one from the Alexandria database"}, "ground_state": {"method": "r²SCAN", "program": "dft", "energy_above_hull_meV_per_atom": 42, "magnetic_order": "none"}, "notes_on_the_results": {"notes": ["The zone's boundary is listed only where a wave doubles the cell. The softest mode there has 98% of its kinetic energy on Bi, and moves the atoms mostly along a. Bi moves furthest.", "The spectrum has no gap wider than 6 cm⁻¹.", "The remaining notes are on the crystal's structure and ground state.", "Another structure of this formula, a measured one (COD 4002370) in space group Pcca, lies 26 meV per atom below the crystal.", "Without spin–orbit coupling, a wide gap in r²SCAN of an oxide of Bi is typically within about 10% of the measured edge of absorption."]}, "run_times": {"this_property": ["r²SCAN single point, 21 runs (10 atoms, 128 k-points): 13 to 17 s each on 4 vCPUs (AMD EPYC), summing to 5.3 min.", "r²SCAN single point, 92 runs: from 6 s (20 atoms, 64 k-points) to 32 s (40 atoms, 32 k-points) on 16 vCPUs (AMD EPYC), summing to 25 min.", "r²SCAN DFPT permittivity and Born charges with their ground state (10 atoms, 72 k-points, further k-points of its own for the field's response): 12 s on 16 vCPUs (AMD EPYC).", "phonopy, phonon spectrum and thermal properties from given force constants (10 atoms): 2 s on 4 vCPUs (AMD EPYC).", "phonopy, phonon density of states from given force constants (10 atoms): 2 s on 4 vCPUs (AMD EPYC).", "phonopy, phonon dispersion from given force constants (10 atoms): 2 s on 4 vCPUs (AMD EPYC).", "Together these used 7.1 vCPU-hours."]}}